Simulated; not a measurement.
{"formula": "Ce6NbO12", "space_group": "R-3", "property": "band gap", "method": {"name": "HSE06, without phonons or spin–orbit coupling", "program": "dft"}, "notes": ["HSE06 exaggerates a metal's splitting of the spins, and can make a half-metal of one that really has no such gap, or no moments.", "The calculation keeps the crystal's symmetry, so it could miss a gap that needs orbitals or charges to order, or atoms to pair.", "The remaining notes are on the crystal's structure and ground state.", "r²SCAN+U can choose the wrong magnetic order, or give one to a crystal that really has none."], "caution": "Some of these results are doubtful; see the notes after them.", "structure": {"cell": {"a": 10.164, "c": 9.72}, "sites": [["Ce", "18f", 0.0485, 0.2569, 0.6524], ["Nb", "3a", 0, 0, 0], ["O", "18f", 0.0357, 0.2251, 0.402], ["O", "18f", 0.0398, 0.1862, 0.8919]], "relaxed_in": "r²SCAN+U (U = 1 eV on Ce)", "starting_structure": "a calculated one from the Alexandria database"}, "values": {"band_gap_eV": 0.0, "gap_of_one_spin_eV": 5.16, "sizes_of_the_largest_moments_within_atomic_spheres_μB": {"Ce": 0.78}}, "ground_state": {"method": "r²SCAN+U", "program": "dft", "energy_above_hull_meV_per_atom": 0, "band_gap_eV": 0.0, "magnetic_order": "ferromagnetic", "kind_of_order_is_decided_in_this_method": false}, "notes_on_the_results": {"notes": ["The bands touch, cross or nearly do, so any gap is under 0.05 eV.", "The band edges aren't followed once the gap has closed, so how far the bands overlap or have crossed is unknown.", "It is a half-metal in HSE06: the minority spin has a gap of 5.16 eV, with the Fermi level about 2.7 eV above the gap's lower edge.", "In r²SCAN+U it is a half-metal too.", "The remaining notes are on the crystal's structure and ground state.", "One compound that might be among its lowest competing phases, Ce₁₆O₂₇ (from the Materials Project, space group P1, with 86 atoms in its primitive cell), went uncalculated, so the energy above the hull may be too low.", "The magnetic order is undecided, since the lowest states are too close to rank with confidence.", "The ground state's Fermi level lies less than 0.1 eV below a gap of about 1.2 eV, with 1 hole between them for every 19 atoms.", "The crystal comes out as a metal with its U, which suits insulators: a U favours moments, and an order of charges or orbitals that would open a gap can be missed."], "on_the_method": {"known_error": "In our tests HSE06 and r²SCAN disagreed on which magnets are half-metals, as on Co₂MnSi and Co₂FeSi, and we have no test of one spin's gap against measurement."}}, "run_times": {"this_property": ["HSE06 single point with band energies, 2 runs (19 atoms, 54 k-points, bands at 8 k-points, spin-polarised): 14 to 16 min each on 16 vCPUs (AMD EPYC).", "PBEsol+U single point, 2 runs (19 atoms, 3×3×3 k-mesh, spin-polarised): 20 s to 2.0 min each on 4 vCPUs.", "PBEsol+U search for the lowest filling of the orbitals (19 atoms, 3×3×3 k-mesh, spin-polarised, light settings): 9.0 min on 4 vCPUs (Intel Xeon).", "Together these used 8.6 vCPU-hours."]}}